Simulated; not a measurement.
{"formula": "La2SnS5", "space_group": "Pbam", "property": "point defect", "of": {"defect": "La vacancy"}, "method": {"name": "HSE06 supercell at one k-point, with the atoms held where r²SCAN left them after a search in PBEsol, and corrected for its size", "program": "VASP 6.6.1, with our DFT code for the band gap and the permittivities, and pydefect 0.10.1 for the correction", "known_error": "This sort of defect wasn't checked systematically, but donors' levels deeper than 0.1 eV were 0.3 eV from measured ones on average, and anion vacancies' 0.5 eV."}, "notes": ["Charges from +1 to −3 were calculated, in a supercell of 64 atoms whose images lie 11.3 Å apart. There, at one mean-value k-point, away from Γ, VASP relaxed 42 defect structures with PBEsol, and then, with r²SCAN, the best at each charge that the defect held. A relaxation stops, often at its first step in the second functional, once it is predicted to gain under 4 meV more in the first or 8 meV in the second, and that gain is counted. One that runs out of steps may have up to 50 meV left. The size correction (after Kumagai and Oba) uses a static permittivity of 22 to 27 by axis, from our DFT code's perturbation theory with r²SCAN. That functional gives this crystal a direct gap of only 0.31 eV, so the permittivity is a rough one, from a coarse k-mesh that avoids the points of high symmetry.", "VASP then ran HSE06 on four of the defect's structures and on the perfect cell, with the atoms held. Those are the states that were stable in r²SCAN or might become so, and the hybrid hasn't tested any other charge. The valence-band top is the perfect cell's highest level, moved by r²SCAN's step from its k-point to the true top, and the gap of 0.6 eV is HSE06's by our DFT code. These values leave out spin–orbit coupling, which hardly changes the ground state's gap.", "At a charge of −1 or above, the vacancy's holes can bond the anions around it in many ways. So further starting structures brought those anions together, or moved one towards the empty site. The most promising new structures, if any, were also relaxed in r²SCAN, and count where it finds them clearly lower. A still lower one isn't ruled out.", "Only the nearest neighbours are listed, so longer bonds may be left out."], "caution": "The crystal's structure or ground state is in some doubt; see the notes after the results.", "structure": {"cell": {"a": 7.978, "b": 11.352, "c": 4.024}, "sites": [["La", "4g", 0.0742, 0.3312, 0], ["Sn", "2b", 0, 0, 0.5], ["S", "2d", 0, 0.5, 0.5], ["S", "4g", 0.1867, 0.0697, 0], ["S", "4h", 0.1431, 0.7987, 0.5]], "relaxed_in": "r²SCAN", "starting_structure": "a calculated one from the Materials Project"}, "values": {"host_band_gap_eV": 0.59, "stable_charges": [1, -1], "transition_levels": [{"charges": "+1/-1", "above_valence_band_eV": 0.32, "below_conduction_band_eV": 0.27}]}, "ground_state": {"method": "r²SCAN", "program": "our DFT code", "energy_above_hull_meV_per_atom": 0, "magnetic_order": "none"}, "notes_on_the_results": {"notes": ["As the Fermi level rises through the gap, the defect's charge goes from +1 to −1. (+1/−1) lies 0.32 eV above the valence-band top and 0.27 eV below the conduction-band bottom. It takes more than one electron at once (negative U), and there the charge 0 lies 0.27 eV higher by a hydrogen-like estimate.", "Counting from the valence-band top, the study from r²SCAN's energies, in the same gap, has (+1/−1) at 0.25 eV.", "At a charge of −1, its 9 nearest S (at first 2.84 to 3.31 Å away) move by up to 0.2 Å outwards and 0.3 Å inwards, and two S have formed a bond of 2.06 Å. At a charge of +1, one S atom nearby moves 1.2 Å towards the site, and then has 2 S at 2.08 Å.", "The remaining notes are on the crystal's structure and ground state.", "In r²SCAN, a gap as narrow as this crystal's is often half the real one, or less."]}, "run_times": {"this_property": ["Our DFT code, r²SCAN single point (16 atoms, 24 k-points): 13 s on 4 vCPUs (AMD EPYC).", "Our DFT code, HSE06 single point with band energies, 2 runs (16 atoms, 48 k-points): 2.0 min (bands at 1 k-point) and 2.6 min (bands at 4 k-points) on 32 vCPUs (AMD EPYC).", "Our DFT code, r²SCAN single point with band energies (16 atoms, 72 k-points, bands at 4 k-points): 24 s on 4 vCPUs (AMD EPYC).", "Our DFT code, r²SCAN DFPT permittivity and Born charges with their ground state (16 atoms, 30 k-points): 2.5 min on 16 vCPUs (AMD EPYC).", "Our DFT code, r²SCAN DFPT Γ-point phonons with their ground state (16 atoms, 30 k-points): 21 min on 16 vCPUs (AMD EPYC).", "pydefect, finite-size charge corrections, 47 runs: 2 to 3 s each on 4 vCPUs (AMD EPYC), summing to 1.9 min.", "Its runs, timed or not, include those on the perfect crystal, and the semilocal search for the defect's structures."]}}